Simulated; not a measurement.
{"formula": "ScInS3", "space_group": "Cmc2_1", "property": "point defect", "of": {"defect": "In on S's site", "site_is_one_of": [["S", "4a", 0, 0.0602, 0.7466], ["S", "4a", 0, 0.2738, 0.2669], ["S", "4a", 0, 0.3924, 0.682]]}, "method": {"name": "r²SCAN+rVV10 supercell at one k-point, searched from several starting structures in PBEsol, corrected for its size, and set against HSE06's band edges", "program": "VASP 6.6.1, with our DFT code for the band edges and the permittivity, and pydefect 0.10.1 for the correction"}, "notes": ["Charges from +3 to −3 were calculated, in a supercell of 50 atoms whose images lie 10.0 Å apart. There, at one mean-value k-point, away from Γ, VASP relaxed 22 defect structures with PBEsol, and then, with r²SCAN+rVV10, the best at each charge that the defect held. A relaxation stops, often at its first step in the second functional, once it is predicted to gain under 4 meV more in the first or 8 meV in the second, and that gain is counted. One that runs out of steps may have up to 50 meV left. The size correction (after Kumagai and Oba) uses a static permittivity of 7.9 to 15.0 by axis.", "The remaining notes are on the crystal's structure and ground state.", "The gap in r²SCAN+rVV10 is typically 20 to 30% too narrow, by our tests."], "caution": "Some of these results are doubtful; see the notes after them.", "values": {"stable_charges": null, "transition_levels": null, "formation_energy_with_fermi_level_at_valence_band_top_eV": null, "formation_energy_with_fermi_level_in_mid_gap_eV": null}, "structure": {"cell": {"a": 3.87, "b": 19.009, "c": 6.332}, "sites": [["Sc", "4a", 0, 0.1698, 0], ["In", "4a", 0, 0.3897, 0.0615], ["S", "4a", 0, 0.0602, 0.7466], ["S", "4a", 0, 0.2738, 0.2669], ["S", "4a", 0, 0.3924, 0.682]], "relaxed_in": "r²SCAN+rVV10", "starting_structure": "a calculated one from the Alexandria database"}, "ground_state": {"method": "r²SCAN+rVV10", "program": "our DFT code", "energy_above_hull_meV_per_atom": 52, "magnetic_order": "none"}, "notes_on_the_results": {"notes": ["The band edges are HSE06's, by our DFT code, 2.7 eV apart. Aligned by the mean electrostatic potential, HSE06's valence-band top lies 0.35 eV below r²SCAN+rVV10's, and its conduction-band bottom 0.33 eV above r²SCAN+rVV10's, whose gap is 2.00 eV with the supercell's settings. Unless it is said below, a deep level stays put while those edges move, so its depth changes by that edge's shift.", "The defect's levels aren't settled, since at a charge of −2 and −3 the whole cell rearranged. Started from the same rearrangement, the perfect supercell gains nothing that matters in PBEsol, so the rearrangement is the defect's own, and reaches too far for this cell.", "The study goes on without counting those runs of the defect, so none of the numbers below is settled. That leaves no calculated state at a charge of −2 and −3, though one there may be stable. It may lie far lower, so any formation energy below may be far too high, and any charge beyond those that were calculated is a guess. As the Fermi level rises through the gap, the defect's charge goes from +3 to +1, then −1. (+3/+1) lies 0.99 eV above the valence-band top and 1.68 eV below the conduction-band bottom. It takes more than one electron at once (negative U), and there the charge +2 lies 0.23 eV higher. (+1/−1) lies 1.96 eV above the valence-band top and 0.71 eV below the conduction-band bottom. It takes more than one electron at once, but there the charge 0 lies 0.05 eV higher, so near that a negative U isn't shown.", "At a charge of −1, it has 5 S at 2.80 to 3.38 Å, 2 In at 3.13 to 3.23 Å and 1 Sc at 3.26 Å, where S had 2 In at 2.45 Å, 1 Sc at 2.63 Å and 1 S at 3.49 Å, and lies 1.2 Å off the site, and one In atom has moved 0.7 Å away from the defect's site. At a charge of +1, it has 5 S at 2.79 to 3.40 Å and 2 In at 3.38 Å, where S had 2 In at 2.45 Å, 1 Sc at 2.63 Å and 1 S at 3.49 Å (of which 1 Sc is now 3.59 Å away), and lies 1.2 Å off the site. At a charge of +3, it has 3 S at 2.69 to 2.75 Å and 1 In at 2.95 Å, where S had 2 In at 2.45 Å and 1 Sc at 2.63 Å (of which 1 Sc is now 3.82 Å away and 1 In is now 4.33 Å away), and lies 1.2 Å off the site, and one In atom has moved 1.1 Å away from the defect's site.", "Formation energy, not settled: 1.64 eV with the Fermi level in mid-gap (−1.67 eV at the valence-band top and 1.56 eV at the conduction-band bottom), under the conditions of growth that favour the defect most, with chemical potentials, counted from the elements at 0 K, of −0.38 eV for In and −1.04 eV for S, in equilibrium with solid In₂S₃ from the Materials Project and solid InS from the Materials Project. Under the conditions that favour it least, it costs 2.59 eV more. Where the energy is below zero, the defect would form until it had moved the Fermi level. These energies put the crystal 52 meV per atom above its competing phases of other formulas, so it is taken as level with them, which narrows the chemical potentials' range or fixes them.", "At a charge of +3 the defect can capture an electron from the conduction-band bottom, which frees 1.45 eV. Its luminescence isn't settled, since its levels aren't, so these numbers are only for information. The atoms then move, by 5.6 amu^½ Å in mass-weighted distance, and give 0.44 eV to phonons, so the emission peaks at 1.01 eV. Of that relaxation, 0.08 eV is the correction for the cell's size, mostly for the ions' polarisation beyond it. The motion and its forces are only those within the cell. By the forces that set off that motion, the phonons' mean energy is 20 meV, and so the Huang–Rhys factor is 22. That makes the band 0.22 eV wide at half its height in the cold, and 0.37 eV at 300 K. The two states' parabolas cross 0.57 eV up, which is the classical barrier to capture without light. Any error in HSE06's gap passes into these energies. This capture is at the level (+3/+2), 1.22 eV above the valence-band top and 1.45 eV below the conduction-band bottom. That isn't among the levels above, since the state at a charge of +2 misses being stable by 0.23 eV where it comes nearest. In that state, with one unpaired electron and 49% of the atoms' spin on two In, it has 4 S at 2.80 to 3.35 Å and 1 In at 3.08 Å, where S had 2 In at 2.45 Å, 1 Sc at 2.63 Å and 1 S at 3.49 Å (of which 1 Sc is now 3.57 Å away and 1 In is now 4.07 Å away), and lies 1.1 Å off the site, and one In atom has moved 1.1 Å away from the defect's site.", "At a charge of −2 and −3 at least one starting structure didn't settle, or rearranged the whole cell, and is left out. It didn't settle on every site, so a lower one may have been missed.", "These further numbers aren't settled. States at a charge of −2 and −3 aren't counted, since the whole cell rearranged. If they are counted, then by r²SCAN+rVV10's own states, at +3, +2, +1, 0, −1, −2 and −3, (−1/−3) lies 0.09 eV below the conduction-band bottom, and the uncounted state at a charge of −2 misses being stable by 0.44 eV. A carrier in a wide orbital is counted from its band edge there, and moves with it from r²SCAN to HSE06. The energy of so spread an electron depends on the cell. At its one k-point, the perfect crystal's lowest empty level lies 0.14 eV above the conduction-band bottom.", "No charge more positive than +3 was calculated, though it may reach one, so a level may be missing, and the formation energy too high. Only the nearest neighbours are listed, so longer bonds may be left out."], "on_the_method": {"known_error": "This sort of defect wasn't checked systematically, but donors' levels deeper than 0.1 eV were 0.4 eV from measured ones on average, and anion vacancies' 0.6 eV; formation energies were 0.5 eV off for Schottky and Frenkel pairs, nearly all in halides, and a like calculation of neutral oxygen vacancies was 0.8 eV off."}}, "run_times": {"this_property": ["Our DFT code, r²SCAN single point, 2 runs (10 atoms): 6 s (36 k-points) and 12 s (200 k-points) on 4 vCPUs (AMD EPYC).", "Our DFT code, r²SCAN single point with band energies, 2 runs (10 atoms, 36 k-points): 6 s (bands at 14 k-points) and 23 s (bands at 62 k-points) on 4 vCPUs (AMD EPYC).", "Our DFT code, HSE06 single point with band energies (10 atoms, 36 k-points, bands at 1 k-point): 43 s on 16 vCPUs (AMD EPYC).", "Our DFT code, r²SCAN single point with band energies (10 atoms, 135 k-points, bands at 4 k-points): 14 s on 4 vCPUs (AMD EPYC).", "Our DFT code, r²SCAN DFPT Γ-point phonons, permittivity and Born charges with their ground state (10 atoms, 60 k-points, further k-points of its own for the field's response): 54 s on 16 vCPUs (AMD EPYC).", "pydefect, finite-size charge corrections, 30 runs: 2 to 4 s each on 4 vCPUs (AMD EPYC), summing to 82 s.", "Its runs, timed or not, include those on the perfect crystal, and any on an element, but not those behind its hull of competing phases."]}}